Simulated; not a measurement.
{"formula": "La2Co5AlB2", "space_group": "P4/mbm", "property": "magnetic ground state among collinear orders", "method": {"name": "r²SCAN", "program": "dft", "known_error": "On metals of V to Ni other than oxides and halides in our tests, it told rightly whether a magnet has a net moment or is an antiferromagnet in 82 of 96, made strong magnets' net moments 14% too large on average, and gave moments to 13 of 22 that have no magnetic order. Its competing phases and elements may have used any of our builds. Put on one zero, their energies agreed within 0.13 meV per atom in nine of ten, but about one magnetic run in fifty ended in another state."}, "notes": ["The moments are spins alone, and a site's is that within a sphere whose radius is about 0.4 of its atom's shortest bond.", "A label such as Co1 counts that element's sites, in the structure's order.", "The polarisation is averaged over about 0.1 eV.", "Moments that are too large can reverse the polarisation's sign, as they do in iron.", "r²SCAN puts the magnetic metals Cr, Fe and Co too low in energy beside many of their compounds, so one that has been made can seem unstable, most of all where that element is among its competing phases.", "In our tests r²SCAN made most magnetic metals' net moments too large, a few by over half. A weak moment can be several times too large, and even a large one may not be real."], "caution": "Some of these results are doubtful; see the notes after them.", "values": {"magnetic_order": "ferrimagnetic", "kind_of_order_is_decided_in_this_method": false, "net_moment_μB_per_formula_unit": 0.68, "magnetisation_T": 0.059, "site_moments_μB": {"Co1": 0.83, "Co2": [0.9, -0.9]}, "spin_polarisation_at_fermi_level_percent": 8, "list_of_orders": [{"order": "the ground state's order (spins opposed in half of the Co1–Co2 pairs at 2.58 Å, all of the Co2–Co2 pairs at 2.63 Å and none of the Co1–Co1 pairs at 6.65 Å)", "energy_meV_per_magnetic_atom": -3.3}, {"order": "spins opposed in half of the Co1–Co2 pairs at 2.58 Å, all of the Co2–Co2 pairs at 2.63 Å and all of the Co1–Co1 pairs at 6.65 Å", "energy_meV_per_magnetic_atom": -2.8}, {"order": "spins opposed in half of the Co1–Co2 pairs at 2.58 Å, half of the Co2–Co2 pairs at 2.63 Å and none of the Co1–Co1 pairs at 6.65 Å", "energy_meV_per_magnetic_atom": -2.3}, {"order": "spins opposed in all of the Co1–Co2 pairs at 2.58 Å, none of the Co2–Co2 pairs at 2.63 Å and none of the Co1–Co1 pairs at 6.65 Å", "energy_meV_per_magnetic_atom": 0}]}, "structure": {"cell": {"a": 9.418, "c": 3.031}, "sites": [["La", "4g", 0.1801, 0.6801, 0], ["Co", "2c", 0, 0.5, 0.5], ["Co", "8j", 0.0676, 0.235, 0.5], ["Al", "2a", 0, 0, 0], ["B", "4g", 0.3849, 0.8849, 0]], "relaxed_in": "r²SCAN", "starting_structure": "a guess, made by putting other elements into a known structure and scaling its cell"}, "ground_state": {"method": "r²SCAN", "program": "dft", "energy_above_hull_meV_per_atom": 228}, "notes_on_the_results": {"notes": ["By their coarse meshes of k-points, the list's energies can be several meV off.", "The magnetic order is undecided, since the lowest states are too close to rank with confidence. One of them has opposed spins and no net moment, and the values are for another. Spins are opposed in half of the Co1–Co2 pairs at 2.58 Å and in all of the Co2–Co2 pairs at 2.63 Å.", "This is the lowest state found from 80 collinear starts. The list's distances and energies, per Co, are from rougher runs with fewer k-points, on the structure relaxed from parallel spins. With the two compared states relaxed and with the full k-points, this state lies 3.5 meV per Co below the state that parallel spins led to. Some spins of a parallel start turned over by themselves, so there is no relaxed parallel state to compare with. The list leaves out further states, from −1.0 up.", "By our own fit to the orders' energies, the couplings compete. So a non-collinear order, which this search leaves out, may be lower.", "In its magnetic order, a distortion shifts atoms by up to 0.01 Å, which is averaged out in the structure that is given."]}}